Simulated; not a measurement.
{"formula": "Sr2Cr3O8", "space_group": "P-1", "property": "relaxed structure and formation energy", "method": {"name": "r²SCAN+U (U = 1 eV on Cr)", "program": "dft", "known_error": "On oxides and halides with a U in our tests, it missed measured formation enthalpies by 0.03 eV per atom and volumes by 1% on average. Its competing phases and elements may have used one too. Put on one zero, their energies agreed within 0.13 meV per atom in nine of ten, but about one magnetic run in fifty ended in another state."}, "notes": ["A learned potential took the relaxation's first steps, and DFT finished it. No distortion of lower symmetry was looked for, except any that an order of spins or orbitals brings, so the crystal may be unstable against one.", "The hull is built from a list of measured and predicted phases of these elements, in the same method. Most of those were relaxed by a learned potential and then loosely by DFT, which in a few left the potential's cell as it was.", "The energies of the metals with a U, and of O₂, F₂ and Cl₂, each have a shift that is fitted to measured formation enthalpies.", "A label such as Cr1 counts that element's sites, in the structure's order.", "The formation energy is relative to fcc Sr (ferromagnetic in r²SCAN, unlike the real metal; the moments lower that metal by about 8 meV per Sr atom), Cr's fitted energy and O₂'s fitted energy.", "Our list of phases has no other structure of this formula, so none was compared.", "r²SCAN+U can choose the wrong magnetic order, or give one to a crystal that really has none.", "With a U, an order of the d orbitals can distort a crystal far more than it really does."], "caution": "Some of these results are doubtful; see the notes after them.", "values": {"formation_energy_eV_per_atom": -2.491, "energy_above_hull_meV_per_atom": 85, "band_gap_eV": 0.6, "gap_is_direct": false, "least_direct_gap_eV": 0.62, "density_g_per_cm3": 4.62, "volume_Å3_per_atom": 12.69, "magnetic_order": "ferromagnetic", "kind_of_order_is_decided_in_this_method": false, "net_moment_μB_per_formula_unit": 6.0, "dimensions_of_bonding": 3, "is_polar": false, "nearest_neighbours_Å": {"Cr–O": 1.8, "Sr–O": 2.41}, "neighbours": {"Sr": "6 O at 2.41 to 2.62 Å [distorted SrO₆ trigonal prism; 1 more O at 3.32 Å]", "Cr1": "6 O (2 at 1.86, 2 at 1.93 and 2 at 1.96 Å) [CrO₆ octahedron, angles 81 to 99°]", "Cr2": "6 O at 1.80 to 2.08 Å [CrO₆ octahedron, uneven bonds, angles 76 to 106°]", "O1 and O2": "2 Cr at 1.84 to 1.95 Å (102 to 105° apart) and 2 Sr at 2.41 to 2.62 Å", "O3": "3 Cr (1 at 1.96, 1 at 2.03 and 1 at 2.08 Å) and 1 Sr at 2.44 Å", "O4": "2 Cr at 1.80 and 1.97 Å (100° apart) and 1 Sr at 2.42 Å"}, "shortest_distances_of_other_pairs_Å": {"Cr–Cr": 2.88, "Sr–Cr": 3.39, "Sr–Sr": 3.58}, "lowest_mixture_of_other_formulas": [{"formula": "SrCr2O4", "space_group": "Pmmn", "share_of_atoms": 0.538, "formation_energy_eV_per_atom": -2.66, "structure_is_from": "the Materials Project"}, {"formula": "SrCrO4", "space_group": "P2_1/c", "share_of_atoms": 0.462, "formation_energy_eV_per_atom": -2.479, "structure_is_from": "the Materials Project"}], "energy_above_that_mixture_meV_per_atom": 85}, "structure": {"cell": {"a": 5.065, "b": 5.984, "c": 6.46, "alpha": 63.52, "beta": 72.38, "gamma": 89.98}, "sites": [["Sr", "2i", 0.1762, 0.7194, 0.5519], ["Cr", "1a", 0, 0, 0], ["Cr", "2i", 0.4895, 0.2609, 0.9973], ["O", "2i", 0.1106, 0.6963, 0.1743], ["O", "2i", 0.1231, 0.121, 0.1923], ["O", "2i", 0.4017, 0.0902, 0.8114], ["O", "2i", 0.4806, 0.5845, 0.796]], "relaxed_in": "r²SCAN+U (U = 1 eV on Cr)", "before_relaxation": {"source": "a guess, made by putting other elements into a known structure and scaling its cell", "space_group": "C2/m", "cell": {"a": 11.626, "b": 6.176, "c": 5.217, "beta": 109.73}, "sites": [["Sr", "4i", 0.2756, 0, 0.8341], ["Cr", "2a", 0, 0, 0], ["Cr", "4h", 0, 0.2591, 0.5], ["O", "4i", 0.0973, 0, 0.402], ["O", "4i", 0.3961, 0, 0.5374], ["O", "8j", 0.1006, 0.2216, 0.8917]]}}, "notes_on_the_results": {"notes": ["The crystal's relaxation began in space group C2/m with 13 atoms in the primitive cell, and didn't keep that symmetry.", "Through its 6 O, Sr shares edges with 2 Sr and 3 Cr, and corners with 7 Cr. Through its 6 O, Cr1 shares edges with 2 Sr and 4 Cr, and corners with 6 Sr. Through its 6 O, Cr2 shares edges with 2 Sr and 4 Cr, and corners with 4 Sr.", "The magnetic order is undecided, since the lowest states are too close to rank with confidence.", "The gap depends on the order: in r²SCAN+U and on the same k-points, another state, with opposed spins and no net moment, has a gap that is 0.16 eV wider.", "Occupations of the d shells' natural orbitals, out of 1 for each spin, with U = 1 eV on Cr: Cr1, majority 0.97, 0.96, 0.44, 0.42, 0.36 and minority 0.33, 0.31, 0.18, 0.13, 0.12; Cr2, majority 0.97, 0.95, 0.45, 0.43, 0.36 and minority 0.32, 0.30, 0.20, 0.13, 0.12.", "The electrons with a U may settle in several states, and this is the lowest that a search found in this cell. The orbitals with a U have less symmetry than the starting structure, and the atoms were free to follow.", "The band gap is indirect, from a point near k = (0.24, 0.36, −0.19) to the zone-boundary point k = (0.5, 0, 0). Both edges of the gap belong to the majority spin. The least direct gap within one spin lies at the zone-boundary point k = (0.5, 0, 0). Here k is in the reciprocal axes of the conventional cell.", "In our tests on oxides of tetravalent or pentavalent Cr, so narrow a gap in r²SCAN with a U was typically a quarter of HSE06's. So it may be several times too narrow, though the only one that we could set against measurement was too wide."]}, "run_times": {"relaxation_and_ground_state": ["The learned potential PET-OMat, first guess at the structure, which DFT may not use (13 atoms): 9 s on 4 vCPUs (AMD EPYC).", "r²SCAN+U single point, 10 runs (13 atoms): from 10 s (80 k-points, light settings) to 58 s (60 k-points, spin-polarised) on 4 vCPUs (AMD EPYC), summing to 3.7 min.", "r²SCAN+U single point, 24 runs (spin-polarised): from 7 s (26 atoms, 40 k-points, light settings) to 30 s (26 atoms, 120 k-points) on 16 vCPUs (AMD EPYC), summing to 5.7 min.", "r²SCAN+U search for the lowest filling of the orbitals, 3 runs (13 atoms, spin-polarised, light settings): from 12 s (3×3×3 k-mesh) to 2.0 min (16 k-points) on 4 vCPUs (AMD EPYC), summing to 2.8 min.", "r²SCAN+U relaxation, 4 runs (13 atoms, spin-polarised): from 23 s (120 k-points, 6 steps) to 1.8 min (120 k-points, 8 steps) on 16 vCPUs (AMD EPYC), summing to 3.3 min.", "r²SCAN+U single point with band energies, 3 runs (13 atoms, 240 k-points, spin-polarised): from 17 s (bands at 45 k-points) to 37 s (bands at 396 k-points) on 16 vCPUs (AMD EPYC), summing to 76 s.", "Together these used 3.2 vCPU-hours."]}}